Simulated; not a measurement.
{"title": "First ligand exchange, on hydroxylated wurtzite ZnO(0001), with 5.6 bridging OH per nm²: WF₆ binds at O–H and loses F as HF", "sort": "first ligand exchange", "process": "Steps of this sort occur in a precursor's half-cycle of atomic layer deposition. These molecules and this surface are one of many combinations that were calculated for comparison, and need not be a working process.", "equation": "O–H* + WF₆ → O–WF₅* + HF", "notation": "A star marks what is bound to the surface.", "surface": "hydroxylated wurtzite ZnO(0001), with 5.6 bridging OH per nm²", "molecules": ["WF₆, tungsten hexafluoride", "HF, hydrogen fluoride"], "series": [{"series": "on several surfaces: WF₆ binds at X–H and loses F as HF", "what_changes": "the surface", "here": "hydroxylated wurtzite ZnO(0001), with 5.6 bridging OH per nm²"}], "method": {"slab": "The slab was cut from the bulk crystal, with 4 bilayers, of which the lowest 2 are held. It has one OH for every two top Zn, at places that were sought with the learned potential PET-MAD and ranked in r²SCAN+rVV10. Its back has H on half of the O, which fills its bands. The cell has r²SCAN+rVV10's own lattice constants. The slab is undoped, so the field of the crystal's spontaneous polarisation isn't screened by carriers. For this record DFT relaxed all but the 54 held atoms of the slab's 114 (Zn₄₈H₁₂O₅₄), in a periodic cell of 11.17 by 11.17 Å at 120° (1.08 nm²) that is 27.5 Å high.", "dft": "Plane-wave PAW DFT in our DFT code, with a cutoff of 570 eV (around which the plane waves fade out), the Γ point alone, Gaussian smearing of 0.01 eV and a dipole correction. Each gas is one molecule in a box, at the same cutoff. Structures were converged on r²SCAN+rVV10's own forces, to 0.03 eV/Å unless a doubt says otherwise, by our optimiser, in which a learned potential only chooses the next point. Each energy is then a single point with a search for lower electronic states, magnetic ones included. The values in HSE06-D3(BJ), rev-vdW-DF2, RPBE and ωB97M-V are such single points on r²SCAN+rVV10's structures, and not those methods' own minima or saddles. RPBE has no dispersion term, so can put a state that dispersion binds, as it does a large adsorbed molecule, far too high.", "search": "Paths were searched with the potential PET-MAD (PET-MAD-S 1.6, learned from r²SCAN without spin), with D3(BJ) added. From 16 choices of reacting atoms it relaxed 218 poses with the bonds half made, tried to climb from 32 of them to saddles, and drove the bonds from 20 other starts, and found 23 paths, repeats included. The choices were of these sorts: at an OH bonded to three Zn, with that group's own hydrogen; at an OH bonded to three Zn, with the proton of a neighbour, an OH bonded to three Zn; at an O atom bonded to four Zn, with the proton of a neighbour, an OH bonded to three Zn; at an OH bonded to three Zn, with that group's own hydrogen, from a start that also touches an O atom bonded to four Zn; at an OH bonded to three Zn, with that group's own hydrogen, from a start that also touches an OH bonded to three Zn. A second learned potential made 185 further searches for saddles and relaxed 200 poses of the adsorbed gas. 5 of the lowest paths were then tried in DFT. The record gives one that runs downhill from the gas if there is one, and otherwise the lowest, preferring those without side reactions. Each saddle has a negative curvature in DFT, and was followed down on both sides. A lower path, or another reaction altogether, may exist. Any barrier between the gas and the path's start wasn't searched for in DFT.", "zero_point_terms": "They are harmonic, from the vibrations of 16 atoms at and around the reacting bonds, with all the others held. Each is for r²SCAN+rVV10's own states, and needn't suit a method whose value is between others.", "warnings": "The optimiser's points go through the program's interface for dynamics, which can warn of a trajectory's energy whenever the search jumps to an unrelated structure. A real change of electronic state at a given structure shows against its single point, and is then listed as a doubt."}, "known_errors": ["This sort of step missed our check against measurements. Against 4 measured apparent activation energies, of silanes with silica's OH and of water with Al–CH₃, with zero-point terms added, r²SCAN+rVV10 was off by 0.27 eV on average (31% of their mean size), and too low in 2. On the same structures the error was 0.26 eV (30%) in HSE06-D3(BJ), 0.28 eV (33%) in rev-vdW-DF2, 0.48 eV (56%) in RPBE. Of 5 differences over 0.3 eV between those cases, r²SCAN+rVV10 had the right sign in 3, and was off by 0.45 eV (55%) on average. One reference was measured in supercritical CO₂, and one is our slope through two measured rates. No barrier of a metal precursor, or on a nitride, was checked. As a rough test of energies, one molecule's ligand exchanges in r²SCAN+rVV10 released this share of a whole cycle's measured heat, which includes the film's condensation: 72% for Al₂O₃.", "In 97 random steps of this kind, searched with one potential, a second search with twice the tries found a path more than 0.1 eV lower, or one with no barrier, in 16, where barriers averaged 0.9 eV. Three slower ones hadn't ended, and neither search can find a mechanism that wasn't among its routes.", "On our structures, mostly of non-metals, VASP's single points repeated 133 of r²SCAN+rVV10's barriers to 0.008 eV on average (1% of their mean size), and 159 reaction energies to 0.012 eV (1%). A finer k-mesh moved such values by under 0.01 eV on average (under 1%), and by 0.17 eV at most.", "Energies are electronic ones, extrapolated to no smearing, with no zero-point, thermal or entropy terms and no spin–orbit coupling. They hold for this slab and coverage, and the slab's size wasn't varied for this case."], "doubts": ["Some of these results are doubtful; see the notes after them."], "reacting_bonds": {"site_and_mechanism": "at an OH bonded to three Zn, with that group's own hydrogen, from a start that also touches an OH bonded to three Zn", "bonds_to_form": ["H109–F117", "W115–O103"], "bonds_to_break": ["O103–H109"], "pairs_that_the_search_drew_together": ["W115–O106"], "bonds_free_to_break_or_stay": ["W115–F117"]}, "outcome": "One saddle was found on the path.", "values": [{"quantity": "barrier", "definition": "The energy of the saddle less that of the adsorbed complex. The path itself starts 1.10 eV above the latter, and no barrier between those two was calculated.", "eV": {"r²SCAN+rVV10": 1.59, "HSE06-D3(BJ)": 1.69, "rev-vdW-DF2": 1.57, "RPBE": 1.73, "ωB97M-V": 1.74}, "agreement": "The slab's 4 methods with dispersion span 0.17 eV, or 11% of r²SCAN+rVV10's value.", "zero_point_term_to_add_eV": {"r²SCAN+rVV10": -0.08}}, {"quantity": "saddle's energy from the gas", "definition": "The energy of the saddle less that of the reactants apart. It's negative where the saddle lies below the gas's level.", "eV": {"r²SCAN+rVV10": -1.35, "HSE06-D3(BJ)": -1.33, "rev-vdW-DF2": -0.87, "RPBE": 0.31, "ωB97M-V": -1.22}, "agreement": "The slab's 4 methods with dispersion agree on the sign, and span 0.48 eV, or 36% of r²SCAN+rVV10's value. RPBE, without dispersion, has the opposite sign to r²SCAN+rVV10.", "zero_point_term_to_add_eV": {"r²SCAN+rVV10": 0.01}}, {"quantity": "reverse barrier", "definition": "The energy of the saddle less that of the path's end.", "eV": {"r²SCAN+rVV10": 1.16, "HSE06-D3(BJ)": 1.23, "rev-vdW-DF2": 1.11, "RPBE": 1.13, "ωB97M-V": 1.25}, "agreement": "The slab's 4 methods with dispersion span 0.14 eV, or 12% of r²SCAN+rVV10's value.", "zero_point_term_to_add_eV": {"r²SCAN+rVV10": -0.05}}, {"quantity": "adsorption energy", "definition": "The energy of the adsorbed complex less that of the reactants apart. It's negative where the gas binds. The value includes a change of the surface's own, in which Zn102–O106 and O106–H112 parted. Only places near the reacting sites were searched.", "eV": {"r²SCAN+rVV10": -2.94, "HSE06-D3(BJ)": -3.02, "rev-vdW-DF2": -2.44, "RPBE": -1.42, "ωB97M-V": -2.96}, "agreement": "The slab's 4 methods with dispersion agree on the sign, and span 0.58 eV, or 20% of r²SCAN+rVV10's value. RPBE, without dispersion, has the same sign as r²SCAN+rVV10.", "zero_point_term_to_add_eV": {"r²SCAN+rVV10": 0.09}}, {"quantity": "reaction energy", "definition": "The energy of the products apart less that of the reactants apart. It's negative where the step releases energy. The surface after was relaxed from this path's end, and may not be in its lowest form.", "eV": {"r²SCAN+rVV10": -1.65, "HSE06-D3(BJ)": -1.86, "rev-vdW-DF2": -1.29, "RPBE": -0.56, "ωB97M-V": -1.74}, "agreement": "The slab's 4 methods with dispersion agree on the sign, and span 0.57 eV, or 35% of r²SCAN+rVV10's value. RPBE, without dispersion, has the same sign as r²SCAN+rVV10.", "zero_point_term_to_add_eV": {"r²SCAN+rVV10": -0.01}}, {"quantity": "reaction energy to the lowest product found", "definition": "The same equation's energy, to the lowest product of a separate search over sites and conformers, which a learned potential proposed and DFT relaxed. No path to that product was calculated. This case's series take this value. Its route or site, before it relaxed: at an OH bonded to three Zn, with the proton of a neighbour, an OH bonded to three Zn. In it O103 is bonded to H112, Zn92 and W115; O106 is bonded to W115 and Zn102; H112 is bonded to O103; W115 is bonded to O106, F117, F121, F120, F118, F119 and O103.", "eV": {"r²SCAN+rVV10": -1.74, "HSE06-D3(BJ)": -2.03, "rev-vdW-DF2": -1.47, "RPBE": -0.88, "ωB97M-V": -1.87}, "agreement": "The slab's 4 methods with dispersion agree on the sign, and span 0.56 eV, or 32% of r²SCAN+rVV10's value. RPBE, without dispersion, has the same sign as r²SCAN+rVV10."}, {"quantity": "reaction energy before anything leaves", "definition": "The energy of the path's end less that of the reactants apart.", "eV": {"r²SCAN+rVV10": -2.51, "HSE06-D3(BJ)": -2.56, "rev-vdW-DF2": -1.98, "RPBE": -0.81, "ωB97M-V": -2.47}, "agreement": "The slab's 4 methods with dispersion agree on the sign, and span 0.58 eV, or 23% of r²SCAN+rVV10's value. RPBE, without dispersion, has the same sign as r²SCAN+rVV10.", "zero_point_term_to_add_eV": {"r²SCAN+rVV10": 0.06}}, {"quantity": "desorption energy of what leaves", "definition": "The energy of the products apart less that of the path's end. It includes the surface's relaxation afterwards, and no barrier to it was searched for.", "eV": {"r²SCAN+rVV10": 0.86, "HSE06-D3(BJ)": 0.7, "rev-vdW-DF2": 0.69, "RPBE": 0.25, "ωB97M-V": 0.73}, "agreement": "The slab's 4 methods with dispersion agree on the sign, and span 0.17 eV, or 20% of r²SCAN+rVV10's value. RPBE, without dispersion, has the same sign as r²SCAN+rVV10.", "zero_point_term_to_add_eV": {"r²SCAN+rVV10": -0.06}}], "rate_constants": {"about": "log₁₀ of rates in s⁻¹ over one saddle at one site, by harmonic transition-state theory. Each takes its method's energies, and r²SCAN+rVV10's quantum vibrations of the atoms that the zero-point terms cover, with those under 50 cm⁻¹ raised to that. The spread is that of the methods with dispersion. It isn't the whole error, since tunnelling, other paths, anharmonic motion and the other atoms' entropy are left out. None is given where a barrier is too low for the theory, or from a molecule that the method binds by under 3kT. They haven't been checked against measurements, and aren't rates of growth or etching.", "tables": [{"of": "From the adsorbed complex over the saddle. The molecule can desorb instead, so this doesn't rank gases by how readily they react.", "rates": [{"celsius": 100, "log10_per_second": {"r²SCAN+rVV10": -8.4, "HSE06-D3(BJ)": -9.8, "rev-vdW-DF2": -8.2, "RPBE": -10.3, "ωB97M-V": -10.5}, "spread_in_decades": 2.3}, {"celsius": 200, "log10_per_second": {"r²SCAN+rVV10": -4.2, "HSE06-D3(BJ)": -5.2, "rev-vdW-DF2": -4.0, "RPBE": -5.7, "ωB97M-V": -5.8}, "spread_in_decades": 1.8}, {"celsius": 300, "log10_per_second": {"r²SCAN+rVV10": -1.4, "HSE06-D3(BJ)": -2.3, "rev-vdW-DF2": -1.3, "RPBE": -2.6, "ωB97M-V": -2.8}, "spread_in_decades": 1.5}, {"celsius": 400, "log10_per_second": {"r²SCAN+rVV10": 0.6, "HSE06-D3(BJ)": -0.2, "rev-vdW-DF2": 0.7, "RPBE": -0.5, "ωB97M-V": -0.6}, "spread_in_decades": 1.3}]}, {"of": "Backwards from the path's end over the saddle. The molecule can desorb instead, so this doesn't rank gases by how readily they react.", "rates": [{"celsius": 100, "log10_per_second": {"r²SCAN+rVV10": -2.9, "HSE06-D3(BJ)": -3.9, "rev-vdW-DF2": -2.2, "RPBE": -2.5, "ωB97M-V": -4.1}, "spread_in_decades": 1.9}, {"celsius": 200, "log10_per_second": {"r²SCAN+rVV10": 0.2, "HSE06-D3(BJ)": -0.5, "rev-vdW-DF2": 0.8, "RPBE": 0.6, "ωB97M-V": -0.7}, "spread_in_decades": 1.5}, {"celsius": 300, "log10_per_second": {"r²SCAN+rVV10": 2.3, "HSE06-D3(BJ)": 1.7, "rev-vdW-DF2": 2.8, "RPBE": 2.6, "ωB97M-V": 1.5}, "spread_in_decades": 1.3}, {"celsius": 400, "log10_per_second": {"r²SCAN+rVV10": 3.8, "HSE06-D3(BJ)": 3.2, "rev-vdW-DF2": 4.2, "RPBE": 4.0, "ωB97M-V": 3.1}, "spread_in_decades": 1.1}]}]}, "states": {"about": "All of these are r²SCAN+rVV10's, unless a key names another method. An atom's number is its place in the cell, and a bonded neighbour is any atom within about 1.3 times the sum of the covalent radii, which at a saddle can be a mere contact. Energies count from the surface before the step, with any arriving gas far away. An imaginary wavenumber is from DFT's curvature along a direction that the optimiser's model gave, so its size is a lower limit. Stiff vibrations are the harmonic ones above 1300 cm⁻¹, of the atoms around the reacting bonds alone. A slab's gap and edges are those of the whole thin slab at its k-points, surface states and underside included, so they aren't the material's own. Where a molecule has no bound empty level, its LUMO is a state of its box. The dipole is the whole cell's, and is positive where its positive end is on top.", "in_order": [{"state": "the surface before the step", "is": "a minimum", "lengths_Å": {"O103–H109": 0.96}, "stiff_vibrations_per_cm": [3830, 3832], "bonded_neighbours_Å": {"O103": "H109 0.96, Zn97 2.09, Zn92 2.20, Zn95 2.20", "O106": "H112 0.96, Zn102 2.09, Zn92 2.20, Zn94 2.21", "H109": "O103 0.96"}, "bader_charges_e": {"O103": -1.25, "O106": -1.25, "H109": 0.54}, "gap_eV": {"r²SCAN+rVV10": 1.57, "HSE06-D3(BJ)": 2.86}, "band_edges_from_the_vacuum_eV": {"r²SCAN+rVV10": {"highest_filled": -4.23, "lowest_empty": -2.67}, "HSE06-D3(BJ)": {"highest_filled": -4.99, "lowest_empty": -2.13}}, "dipole_e_Å": 0.35}, {"state": "the arriving gas", "is": "a molecule of WF₆", "lengths_Å": {"W115–F117": 1.84}, "bonded_neighbours_Å": {"W115": "F121 1.84, F120 1.84, F119 1.84, F116 1.84, F117 1.84, F118 1.84", "F117": "W115 1.84"}, "bader_charges_e": {"W115": 3.51, "F117": -0.58}, "homo_lumo_gap_eV": {"r²SCAN+rVV10": 5.94, "HSE06-D3(BJ)": 7.39}}, {"state": "the adsorbed complex", "is": "a minimum off the path, the lowest that was found with the gas whole, which may lie at another site", "energy_eV": -2.94, "lengths_Å": {"W115–F117": 1.86, "W115–O106": 1.78, "F119–Zn98": 2.09}, "stiff_vibrations_per_cm": [1630, 3076, 3660], "bonded_neighbours_Å": {"Zn98": "O89 1.99, O86 2.00, O80 2.05, O104 2.25, F119 2.09", "O106": "W115 1.78, Zn92 2.02", "W115": "O106 1.78, F117 1.86, F116 1.89, F121 1.89, F120 1.89, F119 2.10, F118 2.11", "F117": "W115 1.86", "F119": "Zn98 2.09, W115 2.10"}, "bader_charges_e": {"Zn98": 1.39, "O106": -1.06, "W115": 3.37, "F117": -0.6, "F119": -0.75, "sum over the atoms from the gas": -0.66}, "gap_eV": {"r²SCAN+rVV10": 1.63, "HSE06-D3(BJ)": 2.95}, "dipole_e_Å": -1.22, "other_bonds_since_the_reactants": "Zn94–F118, Zn98–F119 and O103–H112 formed, and Zn92–O103, Zn93–O107, Zn94–O106, Zn95–O103, Zn102–O106 and O106–H112 parted"}, {"state": "the path's start", "is": "a minimum", "energy_eV": -1.83, "lengths_Å": {"H109–F117": 2.02, "W115–O103": 2.12, "O103–H109": 0.97, "W115–O106": 2.05, "W115–F117": 1.92}, "other_bonds_since_the_reactants": "Zn92–F119 formed, and Zn92–O103, Zn92–O106, Zn94–O106 and Zn95–O103 parted"}, {"state": "the saddle", "is": "a saddle", "energy_eV": -1.35, "lengths_Å": {"H109–F117": 1.17, "W115–O103": 1.93, "O103–H109": 1.17, "W115–O106": 2.01, "W115–F117": 2.35}, "angles_deg": {"O103–H109–F117": 145, "W115–F117–H109": 67, "H109–O103–W115": 86, "F117–W115–O103": 62}, "imaginary_wavenumber_per_cm": 555, "stiff_vibrations_per_cm": [1765, 3738], "bonded_neighbours_Å": {"O103": "H109 1.17, W115 1.93, Zn97 1.98", "O106": "H112 0.97, Zn102 2.01, W115 2.01", "H109": "F117 1.17, O103 1.17", "W115": "F120 1.84, F121 1.85, F116 1.91, F118 2.00, F119 2.14, F117 2.35, O103 1.93, O106 2.01", "F117": "H109 1.17, W115 2.35"}, "bader_charges_e": {"O103": -1.16, "O106": -1.15, "H109": 0.66, "W115": 3.37, "F117": -0.72}, "gap_eV": {"r²SCAN+rVV10": 1.62, "HSE06-D3(BJ)": 2.94}, "dipole_e_Å": -1.22, "other_bonds_since_the_reactants": "Zn92–F119 and Zn96–F118 formed, and Zn92–O103, Zn92–O106, Zn94–O106 and Zn95–O103 parted"}, {"state": "the path's end", "is": "a minimum", "energy_eV": -2.51, "lengths_Å": {"H109–F117": 1.0, "W115–O103": 1.81, "O103–H109": 1.44, "W115–O106": 2.0, "W115–F117": 3.83}, "stiff_vibrations_per_cm": [2528, 3737], "bonded_neighbours_Å": {"O103": "W115 1.81, Zn97 2.02", "O106": "H112 0.97, W115 2.00, Zn102 2.02", "H109": "F117 1.00", "W115": "O103 1.81, O106 2.00, F120 1.85, F121 1.88, F116 1.91, F118 2.00, F119 2.10", "F117": "H109 1.00"}, "bader_charges_e": {"O103": -1.1, "O106": -1.16, "H109": 0.72, "W115": 3.35, "F117": -0.78}, "gap_eV": {"r²SCAN+rVV10": 1.62, "HSE06-D3(BJ)": 2.94}, "dipole_e_Å": -1.09, "other_bonds_since_the_reactants": "Zn92–F119 formed, and Zn92–O103, Zn92–O106, Zn94–O106 and Zn95–O103 parted"}, {"state": "the surface after the step", "is": "a minimum", "lengths_Å": {"W115–O103": 1.77, "W115–O106": 2.02}, "stiff_vibrations_per_cm": [3751], "bonded_neighbours_Å": {"O103": "W115 1.77, Zn97 1.96", "O106": "H112 0.97, Zn102 2.00, W115 2.02", "W115": "O103 1.77, O106 2.02, F120 1.85, F121 1.87, F116 1.92, F118 2.03, F119 2.15"}, "bader_charges_e": {"O103": -1.03, "O106": -1.16, "W115": 3.32}, "gap_eV": {"r²SCAN+rVV10": 1.61, "HSE06-D3(BJ)": 2.94}, "band_edges_from_the_vacuum_eV": {"r²SCAN+rVV10": {"highest_filled": -6.77, "lowest_empty": -5.16}, "HSE06-D3(BJ)": {"highest_filled": -7.65, "lowest_empty": -4.71}}, "dipole_e_Å": -1.18, "other_bonds_since_the_reactants": "Zn92–F119 and Zn96–F118 formed, and Zn92–O103, Zn92–O106, Zn94–O106 and Zn95–O103 parted"}, {"state": "the leaving gas", "is": "a molecule of HF", "lengths_Å": {"H109–F117": 0.92}, "stiff_vibrations_per_cm": [4092], "bonded_neighbours_Å": {"H109": "F117 0.92", "F117": "H109 0.92"}, "bader_charges_e": {"H109": 0.72, "F117": -0.72}, "homo_lumo_gap_eV": {"r²SCAN+rVV10": 9.74, "HSE06-D3(BJ)": 10.74}}]}, "structures": {"about": "Positions in Å of the reacting groups and the atoms that hold them, with the vacuum along +z. The slab is periodic in its plane, so two bonded atoms may be printed a cell apart. The minima and saddles are r²SCAN+rVV10's.", "the path's start": "Zn92 0.81 8.03 15.41; Zn96 -4.88 8.04 15.65; Zn97 -1.98 9.58 15.36; Zn102 -2.02 6.44 15.31; O103 -0.97 9.61 17.12; O106 -1.70 6.27 17.27; H109 -1.28 10.36 17.65; H112 -1.02 5.64 17.53; W115 -1.43 7.97 18.38; F116 -0.51 6.60 19.33; F117 -2.46 9.46 19.02; F118 -2.95 8.16 17.04; F119 0.33 7.64 17.31; F120 -2.78 7.22 19.42; F121 -0.22 8.89 19.45", "the saddle": "Zn92 0.80 8.04 15.45; Zn96 -4.89 8.04 15.69; Zn97 -1.98 9.59 15.26; Zn102 -2.02 6.44 15.27; O103 -1.26 9.60 17.11; O106 -1.65 6.43 17.24; H109 -2.05 10.17 17.77; H112 -0.92 5.86 17.53; W115 -1.53 8.12 18.31; F116 -0.55 6.80 19.28; F117 -2.76 10.08 18.70; F118 -3.22 8.10 17.24; F119 0.38 7.90 17.38; F120 -2.78 7.72 19.61; F121 -0.57 9.15 19.52", "the path's end": "Zn92 0.83 8.04 15.41; Zn96 -4.90 8.03 15.70; Zn97 -1.98 9.58 15.21; Zn102 -2.02 6.43 15.24; O103 -1.63 9.58 17.19; O106 -1.66 6.43 17.22; H109 -2.51 10.69 17.37; H112 -0.90 5.88 17.47; W115 -1.58 8.13 18.28; F116 -0.65 6.84 19.35; F117 -3.11 11.49 17.28; F118 -3.40 7.94 17.47; F119 0.29 7.99 17.35; F120 -2.75 8.26 19.70; F121 -0.57 9.26 19.37"}, "notes_on_the_results": {"doubts": ["The path's start lies 1.10 eV above the adsorbed complex. No path up to it was converged, so a higher saddle may lie there. Or a much easier way may start from that complex.", "By the adsorbed complex, O106–H112 parted too. The equation doesn't show that, and the energies include it."]}, "run_times": ["search for the step's paths with the learned potential PET-MAD and D3(BJ) (121 atoms): 5,230 s on 16 vCPUs (AMD EPYC).", "first guesses at the step's saddles with the learned potential PET-MAD and D3(BJ) (121 atoms): 487 s on 16 vCPUs (AMD EPYC).", "searches for saddles and their ends with a learned potential, and not DFT, 3 runs (121 atoms): 50 to 1,053 s each on one shared H100.", "turning groups about their bonds, with no energies: 2 s on 4 vCPUs (AMD EPYC).", "relaxations with a learned potential, and not DFT, 2 runs (119 to 121 atoms): 34 to 47 s each on one shared H100.", "checks of the proposed structures with the learned potential PET-MAD and D3(BJ), 2 runs (121 atoms): 42 to 1,348 s each on 8 vCPUs (AMD EPYC).", "r²SCAN+rVV10 relaxation in our DFT code, with the learned potential PET-MAD choosing the steps, 10 runs (114 to 121 atoms): 45 to 103 s each on 16 vCPUs (AMD EPYC, Intel Xeon, Intel Xeon 6975P-C).", "r²SCAN+rVV10 single point in our DFT code, with a search for lower electronic states, 13 runs (114 to 121 atoms): 61 to 168 s each on 16 vCPUs (AMD EPYC, Intel Xeon).", "r²SCAN+rVV10 relaxation of a molecule in our DFT code, with the learned potential PET-MAD choosing the steps, 2 runs (2 to 7 atoms): 19 to 26 s each on 8 vCPUs (AMD EPYC, Intel Xeon).", "r²SCAN+rVV10 single point of a molecule in our DFT code, with a search for lower electronic states, 2 runs (2 to 7 atoms): 29 to 31 s each on 8 vCPUs (AMD EPYC, Intel Xeon).", "r²SCAN+rVV10 search for saddles and their ends in our DFT code, with the learned potential PET-MAD choosing the steps (121 atoms): 770 s on 16 vCPUs (AMD EPYC).", "search for the lowest product with the learned potential PET-MAD and D3(BJ) (121 atoms): 631 s on 16 vCPUs (AMD EPYC).", "rev-vdW-DF2 single point in our DFT code, with a search for lower electronic states, 2 runs (114 to 119 atoms): 68 to 150 s each on 16 vCPUs (Intel Xeon).", "RPBE single point in our DFT code, with a search for lower electronic states, 2 runs (114 to 119 atoms): 24 to 58 s each on 16 vCPUs (AMD EPYC, Intel Xeon).", "HSE06-D3(BJ) single point in our DFT code, with a search for lower electronic states, 2 runs (114 to 119 atoms): 228 to 354 s each on 16 vCPUs (AMD EPYC, Intel Xeon).", "ωB97M-V single point in our DFT code, with a search for lower electronic states, 2 runs (114 to 119 atoms): 549 to 1,081 s each on 16 vCPUs (AMD EPYC).", "rev-vdW-DF2 single point of a molecule in our DFT code, with a search for lower electronic states, 2 runs (2 to 7 atoms): 14 to 25 s each on 8 vCPUs (AMD EPYC, Intel Xeon).", "RPBE single point of a molecule in our DFT code, with a search for lower electronic states, 2 runs (2 to 7 atoms): 11 to 13 s each on 8 vCPUs (AMD EPYC, Intel Xeon).", "HSE06-D3(BJ) single point of a molecule in our DFT code, with a search for lower electronic states (7 atoms): 12 s on one H200.", "ωB97M-V single point of a molecule in our DFT code, with a search for lower electronic states (7 atoms): 14 s on one H200.", "HSE06-D3(BJ) single point of a molecule in our DFT code, with a search for lower electronic states (2 atoms): 20 s on 8 vCPUs (Intel Xeon).", "ωB97M-V single point of a molecule in our DFT code, with a search for lower electronic states (2 atoms): 64 s on 8 vCPUs (Intel Xeon).", "rev-vdW-DF2 single points on 4 structures in our DFT code, with a search for lower electronic states (121 atoms): 151 s on 16 vCPUs (AMD EPYC).", "RPBE single points on 4 structures in our DFT code, with a search for lower electronic states (121 atoms): 173 s on 16 vCPUs (AMD EPYC).", "HSE06-D3(BJ) single points on 4 structures in our DFT code, with a search for lower electronic states (121 atoms): 1,134 s on 16 vCPUs (AMD EPYC).", "ωB97M-V single points on 4 structures in our DFT code, with a search for lower electronic states (121 atoms): 2,034 s on 16 vCPUs (AMD EPYC 9R45).", "r²SCAN+rVV10 force constants by finite differences in our DFT code, 5 runs (114 to 121 atoms): 587 to 1,945 s each on 16 vCPUs (AMD EPYC, Intel Xeon).", "r²SCAN+rVV10 force constants by finite differences in our DFT code, 2 runs (2 to 7 atoms): 54 to 131 s each on 8 vCPUs (AMD EPYC, Intel Xeon)."]}